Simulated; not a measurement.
{"formula": "Mg4MnSe5", "space_group": "C2/m", "property": "refractive index and optical absorption", "method": {"name": "r²SCAN by independent particles, moved to HSE06's gap, without excitons, local fields, phonons or spin–orbit coupling", "program": "dft", "known_error": "We have no test on magnets, and in our tests on 54 other crystals with direct gaps over 1.2 eV, it missed the refractive index measured below the gap by 3% on average."}, "notes": ["In a magnet one shift for all transitions is crude, and those within an ion's own shell, which colour many such crystals, are missing.", "The onsets share the error of HSE06's gap. In our tests on eight chalcogenides of divalent manganese, HSE06 missed the measured gap by 0.3 eV on average, and was about 1 eV too narrow in the one oxide.", "The remaining notes are on the crystal's structure and ground state.", "A non-collinear magnetic order, of which none was calculated, may be lower.", "r²SCAN can choose the wrong magnetic order, or give one to a crystal that really has none."], "caution": "The crystal's structure or ground state is in some doubt; see the notes after the results.", "structure": {"cell": {"a": 12.82, "b": 3.867, "c": 9.47, "beta": 119.5}, "sites": [["Mg", "4i", 0.2003, 0, 0.8001], ["Mg", "4i", 0.4003, 0, 0.6006], ["Mn", "2a", 0, 0, 0], ["Se", "2c", 0, 0, 0.5], ["Se", "4i", 0.1996, 0, 0.2994], ["Se", "4i", 0.4004, 0, 0.0995]], "relaxed_in": "r²SCAN", "starting_structure": "a calculated one from the Alexandria database"}, "values": {"refractive_index_at_long_wavelengths": 2.48, "electronic_permittivity": 6.15, "refractive_index_at_589_nm": 2.62, "birefringence_at_long_wavelengths": 0.002, "birefringence_at_589_nm": 0.004, "abbe_number": null, "onset_of_direct_absorption_at_1_per_μm_eV": 3.12, "onset_above_band_gap_eV": 0.71, "onset_of_direct_absorption_at_10_per_μm_eV": 3.83, "direct_absorption_at_589_nm_per_μm": 0, "efficiency_of_an_ideal_solar_cell_0.5_μm_thick_by_direct_absorption_percent": 2.8}, "ground_state": {"method": "r²SCAN", "program": "dft", "energy_above_hull_meV_per_atom": 22, "magnetic_order": "antiferromagnetic"}, "notes_on_the_results": {"notes": ["Every transition is moved up by 0.43 eV, which makes the least direct gap 2.41 eV, as in HSE06. That is also its band gap.", "The transition across r²SCAN's least direct gap is forbidden or nearly so: its Kane energy 2|p|²/m is under 0.01 eV. The first transition at that point whose mean Kane energy is 1 eV or more lies 2.28 eV higher.", "Direct absorption that is under 1 per μm, but can still matter in a thick piece, begins at the least direct gap of 2.41 eV.", "The polarisations' onsets lie close together: their spread, from where one reaches 1 per μm to where all do, is 0.08 eV.", "Up to 9 eV, the mean ε₂, smoothed by 0.1 eV, has peaks of 12 at 6.3 eV and 9.1 at 8.1 eV.", "The mean index rises by 0.1161 from 656 to 486 nm, for an Abbe number of 13.9, which doesn't count, since the crystal absorbs at or near those wavelengths.", "Sunlight (AM1.5G) offers 7.4 mA/cm² above the band gap of 2.41 eV, of which a film 500 nm thick on a mirror, with no reflection at its front, absorbs 1.5. With only the radiative loss of a perfect absorber with that gap, a film's efficiency would be 2.8%.", "The remaining notes are on the crystal's structure and ground state.", "Another structure of this formula, one built by analogy with a form of Zn₄MnSe₅, in space group Cm, lies 14 meV per atom below the crystal.", "Without a U, the gap in r²SCAN of a compound with moments on an open d shell can be several times too narrow."]}, "run_times": {"this_property": ["HSE06 single point with band energies (20 atoms, 18 k-points, bands at 5 k-points, spin-polarised): 47 s on 16 vCPUs (AMD EPYC).", "PBEsol+U single point (20 atoms, 8 k-points, spin-polarised): 12 s on 4 vCPUs (AMD EPYC).", "HSE06 single point (20 atoms, 18 k-points, spin-polarised): 28 s on 16 vCPUs (AMD EPYC).", "r²SCAN single point with independent-particle optics (20 atoms, 120 k-points, 224 bands, k·p interpolation between the k-points, spin-polarised): 3.1 min on 16 vCPUs (AMD EPYC).", "r²SCAN single point with independent-particle optics (20 atoms, 120 k-points, 1 k-point for the optics, 43 empty bands, spin-polarised): 84 s on 16 vCPUs (AMD EPYC).", "Together these used 93 vCPU-minutes."]}}